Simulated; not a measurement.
{"formula": "YScMgAg", "space_group": "P4mm", "property": "optical response and colour of a metal", "method": {"name": "r²SCAN", "program": "dft", "known_error": "In our tests on 21 metals, its reflectance near 633 nm missed the measured one by 4 percentage points in the median, but by 19 to 28 in copper, TiN and AuAl₂, and in an earlier test by 38 in VN."}, "notes": ["The spectrum is that of independent particles, without local fields or spin–orbit coupling. The free electrons' damping isn't calculated, but taken as 0.1 eV. The transitions between bands are smeared by 0.1 eV, and their lifetimes, which would smooth peaks and dips, are left out.", "A reflectance is a flat surface's at normal incidence, and the colour is that of its mirror reflection in daylight. They and ε are means over polarisations. The film is free-standing and has that mean ε, and the sunlight is AM1.5G. The sphere is far smaller than the wavelength, and a value for a range is a mean over photon energy. The dip is the lowest clear local minimum from 390 to 750 nm, and its place is only rough.", "r²SCAN puts the filled d bands of Ag too high, so any transitions from them begin too low, in a true metal by some tenths of an eV.", "The lowest plasmon is taken as the first energy at which ε₁ rises through zero with an ε₂ under 2, or under 5 if that zero is sharp. The strongest peak of energy loss can lie far higher. Over 8 eV ε₁ often grazes zero, so the plasmon can be many eV wide, and another zero could have counted. Its energy hasn't been tested against measurement."], "values": {"unscreened_plasma_energy_of_free_electrons_eV": 3.68, "least_unscreened_plasma_energy_over_polarisations_eV": 2.86, "polarisation_of_plasmon_and_onset": "across c", "lowest_plasmon_eV": 11.36, "interband_onset_eV": null, "reflectance_percent": {"450 nm": 48, "550 nm": 51, "633 nm": 54, "650 nm": 54}, "permittivity_at_633_nm": {"ε1": -3.7, "ε2": 14}, "dip_in_reflectance": {"wavelength_nm": 480, "reflectance_percent": 45}, "interband_ε2": {"0.5 eV": 64, "0.75 eV": 39, "1 eV": 27, "1.25 eV": 18, "1.5 eV": 15, "2 eV": 14, "3 eV": 8.1, "5 eV": 6.1}, "plasmonic_quality_−ε1/ε2_at_633_nm": 0.27, "colour_CIELAB": {"L*": 77, "a*": 3, "b*": 3, "C*": 5}, "sunlight_absorbed_by_an_opaque_piece_percent": 43, "daylight_through_a_10_nm_film_percent": 36, "width_of_hyperbolic_range_eV": 0.0, "absorption_of_a_small_sphere_in_water_um2_per_um3": {"400 to 700 nm": 24, "700 to 1350 nm": 7.7}, "mean_interband_ε2_from_800_to_2500_nm": 30}, "structure": {"cell": {"a": 3.607, "c": 7.242}, "sites": [["Y", "1a", 0, 0, 0], ["Sc", "1a", 0, 0, 0.4673], ["Mg", "1b", 0.5, 0.5, 0.7116], ["Ag", "1b", 0.5, 0.5, 0.2601]], "relaxed_in": "r²SCAN", "starting_structure": "a calculated one from the Alexandria database"}, "ground_state": {"method": "r²SCAN", "program": "dft", "energy_above_hull_meV_per_atom": 45, "magnetic_order": "none"}, "notes_on_the_results": {"notes": ["The free electrons' plasma energy is 3.68 eV (4.0 across c and 2.9 along c). The plasmon is given for light polarised across c, where the crystal conducts best. That polarisation's ε₁ first rises through zero at 2.57 eV, but with an ε₂ of 9.6 that is too damped to count as a plasmon. The lowest zero that is sharp, or has little loss, is the plasmon at 11.36 eV.", "Up to 8 eV, the mean ε₂ of the transitions between bands has a local peak of 8.0 at 6.2 eV. For light polarised across c, the ε₂ of the transitions between bands is already over 1 at 0.3 eV, the lowest energy that is looked at, so no onset is given. A clear window, in which it stays under 1 just above the plasmon, is looked for only where the plasmon lies under 5 eV.", "At 633 nm, depending on the polarisation, it reflects 53% across c and 56% along c, a contrast of 2 points by the unrounded values.", "Between 0.5 and 5 eV, a small sphere of it in water absorbs with its most prominent peak at 3.96 eV, where its cross-section for each volume is 59 μm² per μm³ and ε is 0.03 + 3.5i for the polarisation that absorbs most. The sphere's plasmon needs ε₁ near −3.5 and a small ε₂.", "From 3.96 eV to 4.24 eV, ε₁ is negative for one polarisation and positive for another, and that is the widest of several such stretches. But to count as hyperbolic it has to be larger in size than ε₂ in both, and no such range is 0.05 eV wide. Within that stretch it comes nearest at 4.03 eV, where ε is −0.87 + 5.7i across c and 0.54 + 3.4i along c."]}, "run_times": {"this_property": ["r²SCAN single point with independent-particle optics (4 atoms, 576 k-points, 64 bands, k·p interpolation between the k-points): 36 s on 4 vCPUs (AMD EPYC)."]}}